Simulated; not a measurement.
{"formula": "Ba2TiGe2O8", "space_group": "P4bm", "property": "surface energy and band edges", "of": {"face": "(1 1 0)", "terminations": ["half a plane of O, with Ti2O2 at 0.73 Å beneath it as cut", "half a plane of O, with Ba at 0.23 Å beneath it as cut"]}, "method": {"name": "r²SCAN on a slab, with HSE06 for the band edges that are marked so", "program": "dft", "known_error": "In our tests on ten faces, ionisation energies were on average 0.4 eV off in HSE06 and 0.8 in r²SCAN, and up to 1.1 and 1.7 too low (MgO), and seven faces' affinities 0.3 and 0.4 eV off on average, and up to 0.9 and 1.2; the surface energy is untested."}, "notes": ["The band edges are the crystal's own, and leave out the face's states in the gap, which either side may hold.", "The cut leaves half of one plane on each side, and a face that ends in a whole plane can have very different values.", "The cut breaks 9.0 Ba–O (2.72 to 3.05 Å), 4.5 Ti–O (1.97 Å) and 1.5 Ge–O (1.75 Å) bonds per nm², besides 6.0 Ba–O (3.50 Å) contacts, for the two new faces together.", "The slab's two sides differ, so its energy and stress are their means, and any pair of numbers is in the order of the terminations.", "The slab is bare and stoichiometric. A learned potential (PET-OMat) chose its cut and starting positions, from which r²SCAN relaxed it, with its middle held. A reconstruction may have been missed.", "The remaining notes are on the crystal's structure and ground state.", "A measured crystal that otherwise matches it is reported with a distortion to a lower symmetry, which the calculated one lacks.", "In a wide-gap oxide of Ti, V, Nb, Ta, Mo or W, the gap in r²SCAN is typically 0 to 15% below the measured edge of absorption, by our tests."], "caution": "Some of these results are doubtful; see the notes after them.", "values": {"mean_surface_energy_J_per_m2": 1.02, "ionisation_energy_eV": [7.82, 6.21], "electron_affinity_eV": [3.31, 1.7], "ionisation_energy_hse06_eV": [8.62, 7.01], "electron_affinity_hse06_eV": [3.02, 1.4], "filled_surface_states_above_valence_top_eV": 0.66, "empty_surface_states_below_conduction_bottom_eV": 0.64, "mean_tensile_surface_stress_averaged_over_directions_N_per_m": -0.3, "outer_atoms_move_out_from_slab_middle_A": [{"O": 0.14}, {"O": -0.4}]}, "structure": {"cell": {"a": 8.762, "c": 5.365}, "sites": [["Ba", "4c", 0.172, 0.672, 0], ["Ti", "2a", 0, 0, 0.4425], ["Ge", "4c", 0.3681, 0.8681, 0.4784], ["O", "2a", 0, 0, 0.7568], ["O", "2b", 0.5, 0, 0.3414], ["O", "4c", 0.3729, 0.8729, 0.7972], ["O", "8d", 0.0806, 0.1985, 0.3296]], "relaxed_in": "r²SCAN", "starting_structure": "a measured one from the Crystallography Open Database", "slab": {"atoms": 156, "thickness_A": 18.6, "surface_cell": {"a": 10.73, "b": 12.39, "gamma": 90.0}}}, "ground_state": {"method": "r²SCAN", "program": "dft", "energy_above_hull_meV_per_atom": 9, "magnetic_order": "none"}, "notes_on_the_results": {"notes": ["Those differ slightly, which adds to the error of any difference between the runs, and can by itself fail a check.", "Relaxing forms new Ti–O bonds of 1.87 Å in place of severed ones.", "It moves O atoms by up to 2.9 Å, so the values are of a face that has rearranged, and may no longer end as it was cut.", "The face's states suggest that broken Ge–O bonds are left dangling, and a face that rebonds can have a far lower energy and other band edges.", "Another cut of this face gives 0.93 J/m², as the mean of its two sides.", "The remaining notes are on the crystal's structure and ground state.", "The crystal's relaxation began in space group Cmm2 with 26 atoms in the primitive cell, and ended within 0.03 Å of the higher symmetry of space group P4bm."]}, "run_times": {"this_property": ["The learned potential PET-OMat, first guess at the structure, which DFT may not use (26 atoms): 11 s on 4 vCPUs (AMD EPYC).", "The learned potential PET-OMat, screening and relaxations of candidate slabs, 5 runs: from 3.9 min (at most 128 atoms, 1 face) to 22 min (at most 128 atoms, 11 faces) on 16 vCPUs (AMD EPYC), summing to 56 min.", "r²SCAN single point, 13 runs: from 24 s (52 atoms, 8 k-points, cell with vacuum) to 9.9 min (156 atoms, 28 k-points, cell with vacuum) on 16 vCPUs (AMD EPYC), summing to 25 min.", "r²SCAN single point, 6 runs: from 27 s (26 atoms, 45 k-points) to 49 s (52 atoms, 16 k-points) on 4 vCPUs (AMD EPYC), summing to 3.5 min.", "r²SCAN relaxation in a fixed cell, 6 runs (cell with vacuum): from 29 s (52 atoms, 6 k-points, 7 steps) to 4.9 min (156 atoms, 4 k-points, 13 steps) on 16 vCPUs (AMD EPYC), summing to 9.7 min.", "r²SCAN single point with band energies, 3 runs (cell with vacuum): from 1.8 min (78 atoms, 8 k-points, bands at 18 k-points) to 4.1 min (156 atoms, 4 k-points, bands at 12 k-points) on 16 vCPUs (AMD EPYC), summing to 8.6 min.", "r²SCAN single point with band energies (26 atoms, 16 k-points, bands at 1 k-point): 17 s on 4 vCPUs (AMD EPYC).", "HSE06 single point with band energies (26 atoms, 16 k-points, bands at 5 k-points): 52 s on 16 vCPUs (AMD EPYC).", "HSE06 single point, 2 runs (cell with vacuum): 66 s (52 atoms, 3 k-points) and 2.5 min (104 atoms, 2 k-points) on 16 vCPUs (AMD EPYC).", "r²SCAN single point, 2 runs (78 atoms, cell with vacuum): 3.1 min (9 k-points) and 21 min (49 k-points) on 16 vCPUs (AMD EPYC).", "Together these used 34 vCPU-hours.", "These runs were for 5 cuts of its faces together."]}}